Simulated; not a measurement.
{"formula": "Zr3NbIn2", "space_group": "Cmmm", "property": "electric field gradients and quadrupole couplings", "method": {"name": "r²SCAN", "program": "dft", "known_error": "In our tests on 74 crystals, 83 quadrupole couplings of various elements lay typically 10% from the measured ones, and within 25% four times in five, though small ones can be far off."}, "notes": ["The gradients are for atoms at rest. Vzz is the tensor's principal value of largest size. A coupling is the size of eQVzz/h, for the isotope's tabulated quadrupole moment Q (Stone, IAEA, INDC(NDS)-0833, 2021). A site's number counts its element's sites in the structure's order.", "Spin–orbit coupling is left out, which can move the gradients at and beside In. In our tests it moved some heavy elements' by next to nothing, and Bi's in Bi₂Se₃ by over half."], "caution": "Some of these results are doubtful; see the notes after them.", "values": {"sites": {"Zr1": {"Vzz_1e21_V_per_m2": 5.37, "asymmetry": 0.14, "isotope": "91Zr", "quadrupole_coupling_size_MHz": 22.9, "highest_NQR_line_MHz": 6.83}, "Zr2": {"Vzz_1e21_V_per_m2": -3.16, "asymmetry": 0.5, "isotope": "91Zr", "quadrupole_coupling_size_MHz": 13.4, "highest_NQR_line_MHz": 3.86}, "Nb": {"Vzz_1e21_V_per_m2": 4.3, "asymmetry": 0.47, "isotope": "93Nb", "quadrupole_coupling_size_MHz": 33.3, "highest_NQR_line_MHz": 5.45}, "In1": {"Vzz_1e21_V_per_m2": 9.2, "asymmetry": 0.04, "Vzz_axis": "along c", "isotope": "115In", "quadrupole_coupling_size_MHz": 172, "highest_NQR_line_MHz": 28.6}, "In2": {"Vzz_1e21_V_per_m2": 3.94, "asymmetry": 0.95, "Vzz_axis": "along b", "isotope": "115In", "quadrupole_coupling_size_MHz": 73.5, "highest_NQR_line_MHz": 11.3}, "In3": {"Vzz_1e21_V_per_m2": -8.01, "asymmetry": 0.68, "Vzz_axis": "along c", "isotope": "115In", "quadrupole_coupling_size_MHz": 150, "highest_NQR_line_MHz": 24.0}}}, "structure": {"cell": {"a": 5.056, "b": 15.042, "c": 6.797}, "sites": [["Zr", "4k", 0, 0, 0.2428], ["Zr", "8n", 0, 0.3277, 0.2364], ["Nb", "4i", 0, 0.1633, 0], ["In", "2b", 0.5, 0, 0], ["In", "2c", 0.5, 0, 0.5], ["In", "4j", 0, 0.1636, 0.5]], "relaxed_in": "r²SCAN", "starting_structure": "a calculated one from the Alexandria database"}, "ground_state": {"method": "r²SCAN", "program": "dft", "energy_above_hull_meV_per_atom": 28, "magnetic_order": "none"}, "notes_on_the_results": {"notes": ["By Löwdin's projections, In1's p orbital along the axis of Vzz holds 0.75 electrons, and the two across it 0.90 each on average; In2's p orbital along the axis of Vzz holds 0.79 electrons, and the two across it 0.82 each on average; In3's p orbital along the axis of Vzz holds 0.92 electrons, and the two across it 0.80 each on average. These counts move charge from anions to cations, so they compare only between sites with like neighbours, and to about 0.03 electron. In our tests an imbalance of under 0.2 electron followed the gradient poorly.", "At Zr1, Zr2 and Nb, a coarser mesh of k-points may change the gradient by up to a quarter, or by 0.04 × 10²¹ V/m² where it is small.", "Where the asymmetry is near 1, Vzz's sign and axis say little."]}, "run_times": {"this_property": ["r²SCAN single point with electric field gradients, 2 runs (12 atoms): 10 s (420 k-points) and 20 s (756 k-points) on 16 vCPUs (AMD EPYC).", "r²SCAN single point (12 atoms, 420 k-points): 14 s on 16 vCPUs (AMD EPYC).", "Together these used 12 vCPU-minutes."]}}